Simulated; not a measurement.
{"material": "amorphous Al₀.₅Si₀.₅O₁.₂₇N₀.₃₂ on 4H-SiC", "family": "amorphous insulators on GaN and silicon carbide", "design": {"channel": "4H-SiC", "host": "Al", "guest": "Si", "share": 0.5, "nitrogen": 0.2}, "what": "one cell of amorphous Al₀.₅Si₀.₅O₁.₂₇N₀.₃₂", "formula": "Al24N16O60Si24", "method": "Quenched from the melt with the learned potential PET-MAD, which also gave the vibrations, and relaxed with its cell in r²SCAN (our DFT code). The gap with vibrations is from one snapshot, so its difference from the gap at rest is noisy. A gap is at Γ. It passes over one filled level for every 20 anions, and up to as many empty ones that are spread over fewer than ten atoms. The optical permittivity is from r²SCAN in VASP.", "check_against_measurements": {"summary": "Barriers for holes were compared with 18 photoemission values from three groups, mostly of simple oxides on GaN. A change of insulator within one group's values was 0.63 eV off, against 1.03 eV for predicting no change, but among the metal oxides alone it was hardly better than predicting no change. Barriers for electrons failed the same check (1.6 eV off, no better than no change), and oxynitrides, the interface's own dipole and the other properties are unchecked.", "properties": {"barrier for holes": {"bar": "missed, with an error in a change of 0.63 eV, where 0.5 was allowed and predicting no change gives 1.03", "least_change_taken_as_resolved": "0.65 eV"}}, "failed": {"barrier for electrons": "an error in a change of 1.63 eV, against a bar of 0.50 and 1.60 for predicting no change"}}, "known_limit": "Against 12 measured cases on GaN and SiC, ten of this method's conduction edges were within about 0.8 eV, as often high as low. MgO's was about 3 eV too low, and that of an oxide of Al and Ti 1.5 eV too high. So a change in the barrier for electrons between insulators was no better than predicting none.", "caveats": ["By our own rule, a cell is partly crystallised if its cations' strongest Bragg peak is over half a perfect crystal's. Glassy ones have 0.15 to 0.4 of it, and some lie between.", "The hybrid's gaps of these glasses can miss those of real films by about 2 eV either way. Silica's is 9.9 eV against a measured 8.9 (Afanas'ev and Stesmans, 2000), and MgO's barriers on GaN are 2.3 eV for holes and 0.1 for electrons, against a measured 1.2 and 2.8 (Supardan and colleagues, 2019)."], "quench_ps": 13.8, "partly_crystallised": false, "density_g_cm3": 2.552, "optical_permittivity_zz": 2.686, "gap_ev": {"r2scan": 3.726, "hse06": 4.667, "dielectric_dependent_pbe0": 6.54, "dielectric_dependent_pbe0_with_vibrations": 6.235}, "cations": {"Al": {"anions_around": 4.125, "median_bond_angstrom": 1.811}, "Si": {"anions_around": 3.917, "median_bond_angstrom": 1.643}}, "largest_force_left_ev_angstrom": 0.037, "structure_from_learned_potential": {"lattice_angstrom": [[11.796, 0.0, 0.0], [0.0, 11.796, 0.0], [0.0, 0.0, 11.796]], "sites_fractional": [["O", 0.4593, 0.8343, 0.3514], ["O", 0.2874, 0.6723, 0.2681], ["O", 0.5107, 0.3202, 0.7855], ["N", 0.5687, 0.9991, 0.1221], ["Al", 0.4828, 0.39, 0.4273], ["O", 0.7578, 0.2573, 0.7918], ["Al", 0.1058, 0.3994, 0.7545], ["O", 0.9678, 0.9706, 0.6223], ["Al", 0.9752, 0.2445, 0.1757], ["O", 0.3456, 0.4612, 0.4714], ["O", 0.5774, 0.2681, 0.4043], ["O", 0.9097, 0.7779, 0.5234], ["Si", 0.5607, 0.1268, 0.072], ["N", 0.1648, 0.114, 0.613], ["Al", 0.9822, 0.8316, 0.6597], ["O", 0.3811, 0.8606, 0.1141], ["Al", 0.7645, 0.3254, 0.0428], ["Al", 0.8533, 0.2947, 0.6866], ["Al", 0.273, 0.1949, 0.6899], ["Al", 0.1453, 0.4109, 0.041], ["Si", 0.3656, 0.6895, 0.7684], ["O", 0.9749, 0.9528, 0.9889], ["Si", 0.8372, 0.4306, 0.452], ["Si", 0.8325, 0.0692, 0.2947], ["O", 0.1596, 0.0732, 0.3888], ["Al", 0.2463, 0.3737, 0.4031], ["Si", 0.7203, 0.1496, 0.8644], ["O", 0.5473, 0.7518, 0.0053], ["Al", 0.2917, 0.5385, 0.587], ["O", 0.1453, 0.2551, 0.7672], ["O", 0.3663, 0.2896, 0.3611], ["Si", 0.354, 0.1649, 0.3039], ["O", 0.7775, 0.6632, 0.664], ["N", 0.8939, 0.8145, 0.7859], ["O", 0.5346, 0.2099, 0.1904], ["O", 0.1459, 0.2831, 0.4534], ["Si", 0.9302, 0.8459, 0.3942], ["Al", 0.2461, 0.8049, 0.5885], ["O", 0.0603, 0.1362, 0.103], ["O", 0.4159, 0.9352, 0.8807], ["O", 0.5243, 0.4516, 0.2865], ["O", 0.0963, 0.0365, 0.8218], ["Si", 0.2515, 0.9139, 0.107], ["Si", 0.827, 0.6882, 0.7902], ["N", 0.4556, 0.0748, 0.3554], ["O", 0.5353, 0.4078, 0.568], ["O", 0.9713, 0.1463, 0.4941], ["N", 0.7083, 0.1173, 0.354], ["O", 0.0399, 0.378, 0.1519], ["O", 0.3484, 0.7012, 0.899], ["N", 0.2732, 0.1632, 0.1991], ["Al", 0.0287, 0.4749, 0.2701], ["Si", 0.6701, 0.4819, 0.2618], ["O", 0.0719, 0.4466, 0.9065], ["O", 0.8269, 0.071, 0.9059], ["N", 0.8232, 0.015, 0.1639], ["O", 0.9447, 0.1662, 0.7003], ["O", 0.177, 0.4731, 0.6539], ["N", 0.2458, 0.0385, 0.0119], ["Si", 0.4794, 0.891, 0.7298], ["N", 0.6487, 0.2107, 0.9818], ["Si", 0.1995, 0.5803, 0.2186], ["Al", 0.729, 0.7296, 0.3039], ["Si", 0.1968, 0.1645, 0.084], ["O", 0.718, 0.4507, 0.3853], ["Si", 0.5788, 0.1559, 0.3219], ["O", 0.0651, 0.6106, 0.2228], ["N", 0.5179, 0.9729, 0.6147], ["Al", 0.5114, 0.8859, 0.2145], ["O", 0.2055, 0.2791, 0.011], ["O", 0.9326, 0.4115, 0.3546], ["N", 0.7555, 0.086, 0.5867], ["O", 0.5763, 0.821, 0.7963], ["N", 0.3692, 0.8078, 0.691], ["O", 0.919, 0.5936, 0.8322], ["O", 0.3331, 0.12, 0.8003], ["Si", 0.6476, 0.7798, 0.917], ["O", 0.9222, 0.1741, 0.2895], ["Al", 0.5339, 0.3669, 0.1567], ["Al", 0.8589, 0.9133, 0.898], ["Al", 0.7111, 0.9243, 0.1177], ["Si", 0.3583, 0.0594, 0.9156], ["O", 0.6926, 0.6098, 0.2307], ["N", 0.8088, 0.3238, 0.5434], ["O", 0.6523, 0.834, 0.2285], ["Al", 0.7075, 0.2162, 0.4899], ["Si", 0.1768, 0.9392, 0.3702], ["O", 0.1219, 0.7917, 0.6585], ["Al", 0.1136, 0.9561, 0.9426], ["O", 0.2283, 0.519, 0.0995], ["N", 0.6863, 0.3907, 0.1544], ["Al", 0.3341, 0.7467, 0.3856], ["O", 0.5817, 0.1977, 0.609], ["O", 0.0677, 0.8598, 0.3912], ["O", 0.9504, 0.3934, 0.7506], ["Al", 0.4173, 0.8056, 0.9762], ["Si", 0.9328, 0.4658, 0.8732], ["O", 0.8735, 0.7657, 0.3028], ["Al", 0.9055, 0.077, 0.0496], ["O", 0.7164, 0.6706, 0.8707], ["N", 0.736, 0.8703, 0.9762], ["Si", 0.8962, 0.0768, 0.5861], ["O", 0.839, 0.4206, 0.9553], ["O", 0.4492, 0.146, 0.9803], ["Si", 0.4999, 0.3071, 0.6507], ["O", 0.8727, 0.5539, 0.5051], ["Si", 0.8089, 0.6719, 0.5324], ["O", 0.2104, 0.9254, 0.2354], ["O", 0.4649, 0.3737, 0.031], ["O", 0.6336, 0.0683, 0.789], ["Al", 0.4372, 0.9522, 0.4586], ["N", 0.2837, 0.8902, 0.458], ["O", 0.8744, 0.2281, 0.0668], ["Si", 0.0785, 0.1306, 0.7275], ["Al", 0.5103, 0.2886, 0.9248], ["O", 0.2868, 0.6752, 0.5135], ["O", 0.3707, 0.272, 0.6197], ["O", 0.181, 0.8411, 0.0156], ["Si", 0.108, 0.1572, 0.4875], ["O", 0.1804, 0.4683, 0.3114], ["O", 0.3729, 0.5726, 0.7086], ["O", 0.8761, 0.9718, 0.3904], ["O", 0.7083, 0.7095, 0.4507], ["Si", 0.6272, 0.0707, 0.6491]]}, "structure_after_r2scan": {"lattice_angstrom": [[11.802, -0.159, 0.025], [-0.159, 11.967, 0.229], [0.025, 0.229, 11.549]], "sites_fractional": [["O", 0.454, 0.841, 0.3534], ["O", 0.2882, 0.6787, 0.2616], ["O", 0.5118, 0.317, 0.7814], ["N", 0.5692, 0.9993, 0.1322], ["Al", 0.4914, 0.3944, 0.4197], ["O", 0.7604, 0.256, 0.795], ["Al", 0.1104, 0.3958, 0.753], ["O", 0.964, 0.972, 0.6261], ["Al", 0.9798, 0.2431, 0.17], ["O", 0.3548, 0.4645, 0.4654], ["O", 0.5841, 0.2733, 0.4005], ["O", 0.8979, 0.7795, 0.53], ["Si", 0.5588, 0.1242, 0.0772], ["N", 0.1637, 0.12, 0.6091], ["Al", 0.9762, 0.8329, 0.664], ["O", 0.3772, 0.8631, 0.1152], ["Al", 0.7691, 0.3207, 0.04], ["Al", 0.858, 0.2938, 0.6886], ["Al", 0.2737, 0.198, 0.6842], ["Al", 0.1531, 0.4122, 0.0389], ["Si", 0.3687, 0.6838, 0.7703], ["O", 0.9725, 0.9514, 0.9934], ["Si", 0.8391, 0.4371, 0.4562], ["Si", 0.831, 0.0716, 0.2978], ["O", 0.1426, 0.0674, 0.3854], ["Al", 0.255, 0.3764, 0.3976], ["Si", 0.72, 0.1465, 0.8679], ["O", 0.5385, 0.7539, 0.0214], ["Al", 0.2984, 0.5383, 0.581], ["O", 0.1476, 0.2533, 0.7672], ["O", 0.3737, 0.3008, 0.345], ["Si", 0.3624, 0.1737, 0.299], ["O", 0.7635, 0.663, 0.6728], ["N", 0.887, 0.8132, 0.7931], ["O", 0.5315, 0.2093, 0.192], ["O", 0.1527, 0.278, 0.4344], ["Si", 0.9236, 0.8488, 0.3984], ["Al", 0.2397, 0.7998, 0.5906], ["O", 0.0615, 0.1358, 0.1015], ["O", 0.41, 0.9342, 0.8801], ["O", 0.5345, 0.4572, 0.2766], ["O", 0.0966, 0.0341, 0.8197], ["Si", 0.2493, 0.9147, 0.108], ["Si", 0.8189, 0.6875, 0.7989], ["N", 0.453, 0.0856, 0.3676], ["O", 0.5442, 0.4083, 0.5621], ["O", 0.9686, 0.1513, 0.4948], ["N", 0.7086, 0.1196, 0.3577], ["O", 0.0462, 0.3763, 0.1516], ["O", 0.35, 0.6919, 0.9037], ["N", 0.2745, 0.1548, 0.2005], ["Al", 0.0354, 0.4737, 0.267], ["Si", 0.6812, 0.4831, 0.2521], ["O", 0.0776, 0.4493, 0.9019], ["O", 0.8259, 0.0683, 0.9069], ["N", 0.8227, 0.0163, 0.1673], ["O", 0.9454, 0.1662, 0.7036], ["O", 0.1839, 0.4659, 0.646], ["N", 0.2435, 0.0391, 0.0108], ["Si", 0.4722, 0.8892, 0.7351], ["N", 0.6501, 0.2069, 0.9853], ["Si", 0.2042, 0.584, 0.2106], ["Al", 0.7302, 0.7233, 0.2999], ["Si", 0.199, 0.1638, 0.0831], ["O", 0.7246, 0.4564, 0.3814], ["Si", 0.5797, 0.1579, 0.3282], ["O", 0.0694, 0.6077, 0.2095], ["N", 0.5139, 0.9739, 0.6183], ["Al", 0.5101, 0.8757, 0.2107], ["O", 0.2094, 0.2818, 0.0106], ["O", 0.9398, 0.4232, 0.3636], ["N", 0.7543, 0.0872, 0.5927], ["O", 0.565, 0.8148, 0.8051], ["N", 0.3641, 0.804, 0.6929], ["O", 0.9151, 0.5938, 0.8275], ["O", 0.3363, 0.1214, 0.7949], ["Si", 0.6409, 0.7779, 0.929], ["O", 0.9207, 0.1774, 0.2884], ["Al", 0.541, 0.3673, 0.1532], ["Al", 0.8552, 0.9118, 0.903], ["Al", 0.7095, 0.9261, 0.1235], ["Si", 0.3573, 0.0581, 0.9133], ["O", 0.7087, 0.6095, 0.2159], ["N", 0.8093, 0.3258, 0.5453], ["O", 0.6489, 0.8264, 0.2303], ["Al", 0.7103, 0.2186, 0.4914], ["Si", 0.1693, 0.9388, 0.3728], ["O", 0.1135, 0.7901, 0.6597], ["Al", 0.11, 0.9531, 0.9433], ["O", 0.2362, 0.5215, 0.0932], ["N", 0.6941, 0.387, 0.1517], ["Al", 0.327, 0.7532, 0.3825], ["O", 0.5832, 0.1972, 0.6083], ["O", 0.061, 0.8564, 0.3976], ["O", 0.9558, 0.3946, 0.747], ["Al", 0.4091, 0.8012, 0.9793], ["Si", 0.9379, 0.4678, 0.8678], ["O", 0.8705, 0.7728, 0.303], ["Al", 0.9083, 0.0763, 0.049], ["O", 0.7105, 0.671, 0.8866], ["N", 0.7293, 0.8715, 0.9815], ["Si", 0.8942, 0.0775, 0.5896], ["O", 0.8443, 0.4191, 0.9525], ["O", 0.4494, 0.141, 0.981], ["Si", 0.5039, 0.3054, 0.6446], ["O", 0.8683, 0.556, 0.5176], ["Si", 0.8008, 0.669, 0.5391], ["O", 0.2024, 0.9216, 0.2361], ["O", 0.4698, 0.3688, 0.0269], ["O", 0.6287, 0.0688, 0.7957], ["Al", 0.4314, 0.9554, 0.461], ["N", 0.2777, 0.8915, 0.4594], ["O", 0.8793, 0.226, 0.0598], ["Si", 0.079, 0.1319, 0.7261], ["Al", 0.5137, 0.2843, 0.9234], ["O", 0.2824, 0.6759, 0.5122], ["O", 0.3744, 0.2729, 0.6091], ["O", 0.1823, 0.841, 0.0143], ["Si", 0.1054, 0.1571, 0.4799], ["O", 0.186, 0.4738, 0.3094], ["O", 0.3763, 0.5718, 0.7075], ["O", 0.8736, 0.9737, 0.3968], ["O", 0.7031, 0.6974, 0.4489], ["Si", 0.6238, 0.0703, 0.6527]]}, "run_times": ["r²SCAN and HSE06 on the channel's crystal in our DFT code (8 atoms): 8 s on 16 vCPUs (Intel Xeon).", "melt, quench and vibrations of the glass with PET-MAD, 6 runs (124 atoms): 2,225 to 3,241 s each on 4 vCPUs (AMD EPYC).", "r²SCAN relaxation of the glass in our DFT code, 6 runs (124 atoms): 115 to 308 s each on 16 vCPUs (AMD EPYC, Intel Xeon).", "levels of the glass in our DFT code, once with HSE06 and twice with dielectric-dependent PBE0, 6 runs (124 atoms): 202 to 381 s each on 16 vCPUs (AMD EPYC, Intel Xeon).", "melt and quench of the insulator on the channel with PET-MAD, 10 runs (293 atoms): 526 to 2,030 s each on 16 vCPUs (AMD EPYC, Intel Xeon).", "r²SCAN relaxation of the stack in our DFT code, 10 runs (389 atoms): 219 to 579 s each on 16 vCPUs (Intel Xeon)."]}